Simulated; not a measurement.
{"formula": "AgVOF4", "space_group": "P2_1/c", "property": "refractive index and optical absorption", "method": {"name": "r²SCAN by independent particles, moved to HSE06's gap, without excitons, local fields, phonons or spin–orbit coupling", "program": "dft", "known_error": "In our tests on 54 crystals with direct gaps over 1.2 eV, it missed the refractive index measured below the gap by 3% on average, while Abbe numbers were about a quarter too high, and absorption near the edge was often only half the measured."}, "notes": ["The onsets share the error of HSE06's gap. In our tests on 25 oxides of early transition metals to which it gave 2 to 4 eV, HSE06 missed the measured gap, mostly an edge of absorption, by 0.4 eV on average, and was usually too wide.", "Coordinates of k are in the reciprocal axes of the conventional cell.", "The remaining notes are on the crystal's structure and ground state.", "r²SCAN puts Cu's and Ag's filled d levels too high, so such a compound's gap is typically 1 to 2 eV too narrow, and can close."], "caution": "Some of these results are doubtful; see the notes after them.", "values": {"refractive_index_at_long_wavelengths": 1.9, "electronic_permittivity": 3.61, "refractive_index_at_589_nm": 1.98, "refractive_index_at_589_nm_by_polarisation": {"at 28° from c": 1.9, "along b": 2.01, "at 37° from a": 2.02}, "birefringence_at_long_wavelengths": 0.109, "birefringence_at_589_nm": 0.123, "abbe_number": 14, "onset_of_direct_absorption_at_1_per_μm_eV": 3.32, "onset_above_band_gap_eV": 0.02, "onset_of_direct_absorption_at_10_per_μm_eV": 3.48, "direct_absorption_at_589_nm_per_μm": 0, "efficiency_of_an_ideal_solar_cell_0.5_μm_thick_by_direct_absorption_percent": 2.1}, "structure": {"cell": {"a": 5.44, "b": 4.913, "c": 13.816, "beta": 98.56}, "sites": [["Ag", "4e", 0.1741, -0.0319, 0.4158], ["V", "4e", 0.3414, -0.0022, 0.1419], ["O", "4e", 0.1695, 0.7041, 0.5712], ["F", "4e", 0.1164, 0.212, 0.1877], ["F", "4e", 0.3893, 0.2223, 0.5598], ["F", "4e", 0.3505, 0.1099, 0.8716], ["F", "4e", 0.3811, 0.6754, 0.7592]], "relaxed_in": "r²SCAN", "starting_structure": "a calculated one from the Materials Project"}, "ground_state": {"method": "r²SCAN", "program": "dft", "energy_above_hull_meV_per_atom": 0, "magnetic_order": "none"}, "notes_on_the_results": {"notes": ["Every transition is moved up by 1.48 eV, which makes the least direct gap 3.30 eV, as in HSE06. That is also its band gap.", "The transition across r²SCAN's least direct gap, at the zone-boundary point k = (0.5, 0, 0), is weak: its Kane energy 2|p|²/m is 0.01 eV, as a mean over polarisations. That is summed over the 2 transitions within about 0.03 eV of the lowest. No transition at that point up to 3.0 eV higher has a mean Kane energy of 1 eV.", "Some polarisation reaches 1 per μm at 3.30 eV, and at 3.40 eV all of them do, a spread of 0.10 eV. The first polarisation lies at 5° from a and the last at 22° from c, 83° apart.", "Up to 10 eV, the mean ε₂, smoothed, has peaks of 2.2 at 3.6 eV, 3.4 at 4.8 eV and 5.3 at 6.8 eV.", "Spin–orbit coupling, which is left out, narrows the band gap by 0.07 eV, and may move the onsets by as much.", "The remaining notes are on the crystal's structure and ground state.", "The crystal's relaxation moved far from the starting structure."]}, "run_times": {"this_property": ["HSE06 single point with band energies (28 atoms, 36 k-points, bands at 2 k-points): 2.6 min on 16 vCPUs (AMD EPYC).", "r²SCAN single point with independent-particle optics (28 atoms, 50 k-points, 100 empty bands): 17 min on 4 vCPUs (AMD EPYC).", "r²SCAN single point with independent-particle optics (28 atoms, 50 k-points, 1 k-point for the optics, 60 empty bands): 15 s on 16 vCPUs (AMD EPYC).", "Together these used 1.9 vCPU-hours."]}}